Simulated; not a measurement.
{"formula": "NaVP2Se6", "space_group": "C2", "property": "magnetic ground state among collinear orders", "method": {"name": "r²SCAN+rVV10", "program": "dft", "known_error": "On insulators without a U in our tests, it told rightly whether a magnet has a net moment or is an antiferromagnet in 124 of 135, missed measured ordered moments by 0.4 μB on average, and gave an order to 9 of 22 that really have none. Its competing phases and elements may have used any of our builds. Put on one zero, their energies agreed within 0.13 meV per atom in nine of ten, but about one magnetic run in fifty ended in another state."}, "notes": ["The moments are spins alone, and a site's is that within a sphere whose radius is about 0.4 of its atom's shortest bond.", "A label such as Se3 counts that element's sites, in the structure's order.", "Without a U, the gap in r²SCAN+rVV10 of a compound with moments on an open d shell can be several times too narrow."], "caution": "Some of these results are doubtful; see the notes after them.", "values": {"magnetic_order": "ferromagnetic", "kind_of_order_is_decided_in_this_method": false, "net_moment_μB_per_formula_unit": 2.0, "magnetisation_T": 0.096, "site_moments_μB": {"V": 1.81, "Se3": -0.03}, "list_of_orders": [{"order": "parallel spins", "energy_meV_per_magnetic_atom": 0}, {"order": "spins opposed in none of the V–V pairs at 6.43 Å and all at 7.11 Å", "energy_meV_per_magnetic_atom": 0.2}, {"order": "spins opposed in 1/4 of the V–V pairs at 6.43 Å and none at 7.11 Å", "energy_meV_per_magnetic_atom": 3.5}, {"order": "spins opposed in half of the V–V pairs at 6.43 Å and all at 7.11 Å", "energy_meV_per_magnetic_atom": 6.8}, {"order": "spins opposed in all of the V–V pairs at 6.43 Å and all at 7.11 Å", "energy_meV_per_magnetic_atom": 9.8}]}, "structure": {"cell": {"a": 6.445, "b": 11.127, "c": 7.109, "beta": 106.87}, "sites": [["Na", "2a", 0, 0, 0], ["V", "2a", 0, 0.3257, 0], ["P", "4c", 0.0534, 0.6684, 0.1616], ["Se", "4c", 0.205, 0.4925, 0.2512], ["Se", "4c", 0.2219, 0.3201, 0.7472], ["Se", "4c", 0.2538, 0.1953, 0.2535]], "relaxed_in": "r²SCAN+rVV10", "starting_structure": "a calculated one, made by putting other elements into a structure from the Materials Project or the Crystallography Open Database and relaxing it with the learned potential PET-OMat"}, "ground_state": {"method": "r²SCAN+rVV10", "program": "dft", "energy_above_hull_meV_per_atom": 0}, "notes_on_the_results": {"notes": ["By their coarse meshes of k-points, the list's energies can be several meV off.", "The magnetic order is undecided, since the lowest states are too close to rank with confidence. One of them has opposed spins and no net moment, and the values are for another.", "This is the lowest state found from 12 collinear starts. The list's distances and energies, per V, are from rougher runs with fewer k-points, on the structure relaxed from parallel spins. With the full k-points, and relaxed only where that promised a gain, the best other state lies 0.3 meV per V higher. The gap depends on the order: in r²SCAN+rVV10 and on the same k-points, another state, with opposed spins and no net moment, has a gap that is 0.17 eV wider. The list leaves out further states, from +7.1 up."]}}